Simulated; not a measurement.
{"formula": "BiZnO3", "space_group": "P-1", "property": "spin–orbit splittings at the band edges", "method": {"name": "r²SCAN with spin–orbit coupling", "program": "dft", "known_error": "In our tests on 11 semiconductors with no atom heavier than tellurium, r²SCAN's split-off energies were typically 5% under the measured ones (in Carrier and Wei, arXiv:cond-mat/0403409), while its gaps are usually too narrow, and its spin splittings have had only one test against measurement (Sakano et al., arXiv:1205.3005)."}, "notes": ["The bands, and so the gap, were made self-consistent with spin–orbit coupling, with no atom moved.", "The crystal has an inversion, which with time reversal keeps every level twofold, so no band's spins are split.", "Coordinates of k are in the reciprocal axes of the conventional cell.", "The remaining notes are on the crystal's structure and ground state.", "The gap of an oxide of Zn, Cd, In or tetravalent Sn in r²SCAN is often half the real one."], "structure": {"cell": {"a": 5.495, "b": 5.685, "c": 7.997, "alpha": 91.88, "beta": 90.45, "gamma": 93.77}, "sites": [["Bi", "2i", 0.0096, 0.4442, 0.2133], ["Bi", "2i", 0.4919, 0.9465, 0.2765], ["Zn", "1a", 0, 0, 0], ["Zn", "1b", 0, 0, 0.5], ["Zn", "1e", 0.5, 0.5, 0], ["Zn", "1h", 0.5, 0.5, 0.5], ["O", "2i", 0.1114, 0.9082, 0.7275], ["O", "2i", 0.1657, 0.6957, 0.0391], ["O", "2i", 0.1938, 0.6559, 0.3975], ["O", "2i", 0.2814, 0.2384, 0.0989], ["O", "2i", 0.3395, 0.4503, 0.7558], ["O", "2i", 0.3434, 0.1665, 0.4741]], "relaxed_in": "r²SCAN", "starting_structure": "a calculated one from the Alexandria database"}, "values": {"r²SCAN_gap_without_the_coupling_eV": 1.27, "r²SCAN_gap_with_the_coupling_eV": 1.28, "valence_top_at": "near k = (0.09, 0.07, −0.33)", "conduction_bottom_at": "near k = (−0.4, 0.08, 0.04)", "valence_spin_splitting_meV": 0, "valence_spin_splitting_coefficient_α_eV_Å": 0, "conduction_spin_splitting_meV": 0, "conduction_spin_splitting_coefficient_α_eV_Å": 0}, "ground_state": {"method": "r²SCAN", "program": "dft", "energy_above_hull_meV_per_atom": 70, "magnetic_order": "none"}, "notes_on_the_results": {"notes": ["Without the coupling, neither edge is a threefold level that lies clear of the other bands, so no split-off energy is given."]}, "run_times": {"this_property": ["r²SCAN+SOC single point with band energies (20 atoms, 36 k-points, with a search for the band edges over many further k-points): 18 s on 16 vCPUs (AMD EPYC)."]}}